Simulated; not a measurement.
{"material": "amorphous SiO₂/largely crystalline HfO₂ with an oxide layer of 75% Dy and 25% Na", "family": "dipole layers between amorphous silica and largely crystalline hafnia", "design": {"dopant": "Na", "codopant": "Dy", "share": 75}, "added_cations_1e14_per_cm2": {"Dy": 5.44, "Na": 1.81}, "method": "Learned potentials made this structure. NEP89 quenched the two films, and PET-MAD relaxed them, and then, with every mass set to 25 u, melted the middle of the stack at 5000 K, held it at 3200 K for 4.5 ps, cooled it to 1400 K in 9 ps and then to 100 K, and relaxed it. r²SCAN in our DFT code at 500 eV (PAW, Γ point, dipole correction) then relaxed it for up to 12 steps, towards 0.12 eV/Å. Atoms tagged 0 stayed where the potentials put them, and those tagged 2 moved as one body. The undoped stacks' and crystalline oxides' values were calculated beforehand in our DFT code, with the same PAW files. A threshold shift is the vacuum step of a blank, which is the same stack with a layer of HfO₂, less this stack's. The learned potential is poor for open 4f shells, so it melted Y in place of Dy, and only the DFT relaxation tells the two apart. There Dy is trivalent, with its 4f electrons held in the core, so their levels are left out of the gap.", "check_against_measurements": "This method missed its check: for six elements, differences between mean shifts were 0.32 V off, where 0.25 was allowed and predicting no change gives 0.44. That supports a large change's direction, and not its size. The other quantities are unchecked. Measured with Dy alone, in other stacks: about −0.25 V from a 1 nm cap, of which an unknown share reached the interface (Van Elshocht et al., Journal of Vacuum Science and Technology B 27, 209, 2009). No measured shift was compared for Na.", "limits": "There is no silicon channel, gate metal or fixed charge, and the layer was put at the interface by hand. The potentials have no explicit long-range electrostatics. PET-MAD's energies favour large dipoles more than r²SCAN's do, so it probably exaggerates differences between layers. The slab's free faces can set its gap. The melt's height is fixed by an assumed volume for each oxide, which the added thickness mostly repeats.", "note": "This is one small glass. Its step scatters from glass to glass by 0.6 to 1.2 V, depending on the layer, so only the mean of many is a prediction. A state's shares are as our DFT code divides it among the atoms, and another division would give other shares.", "caution": "Some of these results are doubtful; see the notes after them.", "zero_of_the_shifts": "The blank only adds HfO₂ to HfO₂, which should shift nothing, yet its vacuum step lies 0.26 ± 0.05 V from that of the stack with no layer, for an unknown cause. So the zero of these shifts is unsure by about that much, and those from the blank were mostly more negative than the measured ones.", "threshold_shift_of_all_cells_V": {"mean": -0.84, "standard_error": 0.089, "cells": 127, "mean_from_the_stack_with_no_layer": -0.579}, "r2SCAN": {"vacuum_step_hafnia_less_silica_eV": -3.401, "slab_gap_eV": 0.5, "highest_filled_state_shares": {"O": 0.95, "Si": 0.04, "Hf": 0.0, "Dy": 0.0, "Na": 0.01}, "lowest_empty_state_shares": {"O": 0.4, "Si": 0.0, "Hf": 0.6, "Dy": 0.0, "Na": 0.0}, "threshold_shift_V": 2.018, "largest_force_left_eV_per_angstrom": 0.081, "dopants": {"Dy": {"effective_coordination_number": 5.28, "oxygen_bond_angstrom": 2.265, "share_of_its_oxygens_on_Si": 0.56, "share_of_its_oxygens_on_Hf": 0.59}, "Na": {"effective_coordination_number": 2.92, "oxygen_bond_angstrom": 2.33, "share_of_its_oxygens_on_Si": 1.0, "share_of_its_oxygens_on_Hf": 0.0}}, "Si_O_Si_bridges": 39, "oxygens_on_one_Si": 18, "O_O_bonds": 0}, "structure_from_the_learned_potentials": {"cell_angstrom": [10.5, 10.5, 29.0], "elements": "O O O O O O O O Si O Si O O O Si O Si O O Si O Si O O Si Si Si O O O Si O O O Si O Si O O O Si O O O O O O O O Si Si Si Si O Si O O O O Si O O Si O Si O Si O O O Si Si Hf O O Hf Hf O O O O Hf O O O O O Hf O Hf O O O O Hf O O Hf O Hf O Hf O O O O O O Hf O O O O Hf Hf Hf O Hf O O Hf O O O Hf O Hf O O O Hf Hf O O Hf O Hf O O O Hf O Hf O Dy O O Dy Dy O O O Dy O O Na O Dy Na Dy O O", "tags": "001010101101101100101000000111100101010101101000101000101111001110101011212122221212212111121121211212122211222212112122112122122122112111121211111111111111111111", "positions_angstrom": [[5.346, 7.885, 5.497], [6.791, 5.822, 5.898], [8.109, 7.41, 11.756], [0.037, 2.566, 6.713], [4.697, 2.506, 16.328], [3.437, 4.273, 8.132], [6.33, 0.299, 16.404], [1.665, 0.792, 5.745], [2.14, 10.314, 12.187], [5.646, 2.07, 11.857], [1.586, 2.216, 6.507], [7.415, 5.374, 9.989], [1.766, 9.114, 11.159], [2.336, 8.826, 7.243], [8.826, 8.578, 12.684], [0.789, 0.688, 12.332], [7.77, 0.373, 6.346], [4.191, 5.452, 5.873], [7.808, 9.04, 13.93], [1.474, 7.513, 7.72], [5.681, 6.294, 11.74], [8.383, 5.905, 6.167], [7.542, 0.557, 7.941], [5.347, 9.317, 7.693], [9.937, 8.491, 5.957], [5.214, 8.133, 8.808], [2.143, 9.734, 5.882], [10.238, 8.044, 13.222], [1.51, 0.299, 16.418], [3.94, 8.474, 9.708], [9.751, 0.91, 11.89], [5.153, 6.782, 7.893], [8.458, 3.424, 8.032], [3.071, 2.883, 12.789], [2.932, 2.97, 8.947], [3.336, 0.665, 11.544], [5.375, 6.476, 6.296], [5.218, 8.787, 12.47], [8.534, 5.994, 7.792], [2.545, 9.84, 13.691], [9.028, 3.075, 6.534], [8.952, 1.708, 13.044], [9.804, 4.521, 9.861], [8.937, 9.77, 6.047], [3.113, 7.052, 11.701], [9.098, 7.178, 5.42], [3.725, 9.862, 5.441], [1.899, 6.135, 6.94], [8.975, 9.972, 11.734], [8.52, 4.809, 8.903], [4.612, 7.298, 12.461], [2.922, 4.879, 6.701], [5.168, 9.394, 6.065], [10.449, 7.977, 7.412], [2.21, 9.318, 16.554], [0.84, 8.941, 5.178], [6.487, 7.905, 9.776], [0.505, 3.671, 12.1], [9.807, 1.912, 10.578], [1.626, 3.671, 13.285], [6.382, 10.398, 5.632], [2.355, 1.893, 7.893], [2.61, 7.959, 10.424], [4.032, 2.618, 10.034], [6.964, 6.736, 10.814], [8.192, 1.866, 5.838], [4.107, 2.113, 11.617], [2.261, 3.598, 5.909], [1.692, 7.242, 9.312], [8.988, 4.465, 5.683], [0.167, 3.336, 10.555], [5.847, 1.651, 15.516], [4.031, 2.338, 23.397], [9.504, 7.56, 19.582], [2.742, 4.091, 23.767], [5.88, 7.551, 18.18], [1.366, 4.09, 22.297], [0.243, 9.34, 22.0], [8.023, 5.833, 21.806], [8.018, 9.335, 21.806], [9.457, 5.659, 17.882], [4.028, 9.338, 23.398], [6.422, 7.756, 16.227], [5.496, 5.839, 21.999], [5.182, 7.588, 23.818], [3.986, 0.931, 19.121], [2.769, 9.338, 21.814], [0.197, 4.159, 18.537], [7.161, 2.502, 15.163], [9.167, 2.528, 14.8], [4.732, 9.046, 18.967], [7.987, 7.587, 23.758], [6.896, 0.511, 20.165], [3.894, 3.893, 19.498], [1.365, 7.591, 22.299], [2.092, 7.605, 20.224], [2.737, 0.588, 23.768], [2.92, 9.45, 19.747], [4.357, 6.26, 18.444], [4.033, 5.838, 23.395], [9.401, 0.762, 19.598], [6.617, 4.09, 22.292], [5.036, 0.854, 14.342], [10.428, 7.591, 23.822], [5.184, 4.089, 23.819], [2.739, 7.591, 23.77], [9.36, 2.717, 17.924], [1.505, 4.129, 20.176], [9.276, 9.338, 23.39], [2.773, 5.842, 21.813], [0.246, 2.34, 22.001], [5.492, 9.34, 22.002], [9.173, 4.441, 15.069], [9.278, 2.339, 23.39], [5.804, 0.36, 18.429], [10.468, 0.957, 17.733], [5.179, 0.589, 23.821], [2.669, 2.311, 19.709], [7.986, 0.591, 23.755], [10.426, 0.589, 23.819], [0.145, 7.498, 17.732], [7.241, 9.294, 18.219], [7.989, 4.092, 23.768], [6.876, 7.445, 20.058], [6.609, 0.59, 22.289], [8.02, 2.347, 21.806], [8.561, 9.392, 19.708], [0.249, 5.841, 22.006], [10.431, 4.088, 23.821], [1.645, 0.524, 20.168], [1.363, 0.59, 22.297], [9.278, 5.837, 23.392], [9.405, 0.904, 16.039], [6.832, 4.152, 20.103], [6.612, 7.59, 22.289], [4.153, 7.112, 14.019], [2.83, 5.776, 19.641], [3.739, 9.597, 16.215], [9.848, 9.479, 17.916], [2.771, 2.336, 21.815], [8.185, 5.822, 19.661], [5.494, 2.34, 22.001], [8.127, 2.43, 19.667], [1.454, 5.831, 18.171], [5.194, 9.018, 14.657], [1.574, 3.301, 9.793], [1.466, 8.018, 15.936], [8.268, 9.464, 16.073], [5.463, 4.027, 18.122], [9.378, 7.586, 16.207], [1.827, 5.168, 13.778], [1.408, 2.478, 18.133], [1.716, 7.283, 13.79], [1.895, 8.928, 18.126], [1.081, 2.668, 14.498], [6.589, 0.196, 12.37], [6.934, 5.716, 17.945], [8.104, 5.949, 16.002], [6.872, 1.861, 9.555], [2.893, 1.312, 14.909], [9.369, 4.143, 20.028], [6.644, 2.218, 18.311]]}, "structure_after_r2SCAN": {"cell_angstrom": [10.5, 10.5, 29.0], "elements": "O O O O O O O O Si O Si O O O Si O Si O O Si O Si O O Si Si Si O O O Si O O O Si O Si O O O Si O O O O O O O O Si Si Si Si O Si O O O O Si O O Si O Si O Si O O O Si Si Hf O O Hf Hf O O O O Hf O O O O O Hf O Hf O O O O Hf O O Hf O Hf O Hf O O O O O O Hf O O O O Hf Hf Hf O Hf O O Hf O O O Hf O Hf O O O Hf Hf O O Hf O Hf O O O Hf O Hf O Dy O O Dy Dy O O O Dy O O Na O Dy Na Dy O O", "tags": "001010101101101100101000000111100101010101101000101000101111001110101011212122221212212111121121211212122211222212112122112122122122112111121211111111111111111111", "positions_angstrom": [[5.346, 7.885, 5.497], [6.791, 5.822, 5.898], [8.217, 7.28, 11.63], [0.037, 2.566, 6.713], [5.058, 2.133, 16.296], [3.437, 4.273, 8.132], [6.746, -0.056, 16.215], [1.665, 0.792, 5.745], [2.222, 10.229, 12.151], [5.711, 1.962, 11.781], [1.586, 2.216, 6.507], [7.372, 5.302, 9.942], [1.842, 8.916, 11.278], [2.336, 8.826, 7.243], [8.949, 8.453, 12.512], [0.858, 0.58, 12.207], [7.77, 0.373, 6.346], [4.191, 5.452, 5.873], [7.925, 8.91, 13.75], [1.474, 7.513, 7.72], [5.783, 6.15, 11.741], [8.383, 5.905, 6.167], [7.542, 0.557, 7.941], [5.347, 9.317, 7.693], [9.937, 8.491, 5.957], [5.214, 8.133, 8.808], [2.143, 9.734, 5.882], [10.322, 7.924, 13.149], [2.0, -0.038, 16.299], [3.932, 8.47, 9.698], [9.83, 0.773, 11.724], [5.153, 6.782, 7.893], [8.458, 3.424, 8.032], [3.181, 2.758, 12.729], [2.932, 2.97, 8.947], [3.396, 0.562, 11.445], [5.375, 6.476, 6.296], [5.274, 8.641, 12.337], [8.534, 5.994, 7.792], [2.656, 9.83, 13.66], [9.028, 3.075, 6.534], [9.012, 1.472, 12.93], [9.786, 4.496, 9.909], [8.937, 9.77, 6.047], [3.207, 6.842, 11.582], [9.098, 7.178, 5.42], [3.725, 9.862, 5.441], [1.899, 6.135, 6.94], [9.112, 9.808, 11.536], [8.52, 4.809, 8.903], [4.673, 7.152, 12.371], [2.922, 4.879, 6.701], [5.168, 9.394, 6.065], [10.449, 7.977, 7.412], [2.675, 8.97, 16.391], [0.84, 8.941, 5.178], [6.469, 7.87, 9.799], [0.552, 3.519, 12.114], [9.884, 1.845, 10.486], [1.731, 3.5, 13.244], [6.382, 10.398, 5.632], [2.355, 1.893, 7.893], [2.653, 7.844, 10.396], [4.065, 2.566, 9.98], [6.991, 6.663, 10.757], [8.192, 1.866, 5.838], [4.179, 2.01, 11.528], [2.261, 3.598, 5.909], [1.678, 7.199, 9.307], [8.988, 4.465, 5.683], [0.182, 3.295, 10.54], [6.203, 1.329, 15.415], [4.658, 1.924, 23.187], [10.042, 7.163, 19.358], [3.368, 3.677, 23.557], [6.387, 7.153, 17.972], [1.992, 3.676, 22.087], [0.87, 8.926, 21.791], [8.65, 5.419, 21.597], [8.644, 8.921, 21.596], [9.961, 5.258, 17.648], [4.654, 8.924, 23.188], [6.856, 7.374, 16.015], [6.123, 5.425, 21.79], [5.808, 7.174, 23.608], [4.497, 0.498, 18.932], [3.396, 8.924, 21.605], [0.728, 3.78, 18.317], [7.481, 2.281, 15.196], [9.475, 2.212, 14.657], [5.275, 8.631, 18.817], [8.614, 7.173, 23.549], [7.462, 0.074, 19.966], [4.429, 3.476, 19.263], [1.991, 7.177, 22.089], [2.656, 7.188, 20.036], [3.363, 0.174, 23.559], [3.448, 9.048, 19.527], [4.883, 5.85, 18.232], [4.66, 5.424, 23.185], [9.932, 0.384, 19.371], [7.243, 3.675, 22.082], [5.358, 0.597, 14.234], [11.055, 7.177, 23.612], [5.81, 3.674, 23.61], [3.366, 7.177, 23.561], [9.841, 2.37, 17.698], [2.059, 3.723, 19.964], [9.903, 8.924, 23.18], [3.4, 5.428, 21.604], [0.872, 1.926, 21.791], [6.119, 8.926, 21.792], [9.558, 4.116, 14.823], [9.904, 1.925, 23.181], [6.315, -0.047, 18.249], [10.919, 0.581, 17.491], [5.806, 0.175, 23.612], [3.192, 1.904, 19.475], [8.613, 0.177, 23.545], [11.053, 0.175, 23.609], [0.622, 7.113, 17.492], [7.754, 8.903, 17.975], [8.616, 3.677, 23.558], [7.448, 7.065, 19.856], [7.236, 0.176, 22.08], [8.646, 1.933, 21.597], [9.087, 8.997, 19.464], [0.875, 5.427, 21.796], [11.057, 3.673, 23.611], [2.196, 0.124, 19.985], [1.989, 0.176, 22.087], [9.904, 5.423, 23.183], [9.809, 0.526, 15.835], [7.401, 3.757, 19.903], [7.238, 7.176, 22.079], [4.227, 7.002, 13.921], [3.363, 5.37, 19.414], [4.214, 9.198, 16.121], [10.343, 9.094, 17.696], [3.398, 1.922, 21.605], [8.733, 5.429, 19.442], [6.12, 1.926, 21.792], [8.673, 2.046, 19.449], [1.964, 5.456, 17.973], [5.606, 8.764, 14.501], [1.606, 3.338, 9.812], [1.84, 7.742, 15.741], [8.702, 9.09, 15.83], [5.988, 3.622, 17.878], [9.799, 7.209, 16.009], [1.938, 4.992, 13.758], [1.899, 2.086, 17.927], [1.836, 7.101, 13.607], [2.374, 8.509, 17.95], [1.291, 2.419, 14.439], [6.612, 0.0, 11.994], [7.449, 5.339, 17.763], [8.52, 5.58, 15.802], [6.651, 1.944, 9.287], [3.214, 1.15, 14.786], [9.936, 3.755, 19.825], [7.148, 1.808, 18.161]]}, "notes_on_the_results": {"known_limit": "Where our DFT code holds a lanthanide's 4f shell in the core, it uses pslibrary's PAW files with an added f projector. That projector was set by agreement with VASP, so a repeat in VASP isn't wholly independent. "}, "run_times": ["melt and quench of 2 cells with the learned potential PET-MAD, 64 runs (162 atoms): 2,286 to 7,151 s each on 4 vCPUs (AMD EPYC, Intel Xeon).", "r²SCAN relaxation in our DFT code, 127 runs (162 atoms): 120 to 1,140 s each on 16 vCPUs (AMD EPYC, Intel Xeon).", "HSE06 single point in our DFT code, 4 runs (162 atoms): 818 to 1,476 s each on 16 vCPUs (Intel Xeon)."]}